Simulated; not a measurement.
{"formula": "Y5NiIr4", "space_group": "P4/mmm", "property": "plasma frequency and Fermi velocity", "method": {"name": "r²SCAN", "program": "The DFT code and BoltzTraP2 26.3.1", "known_error": "In our tests on 28 metals, its plasma frequencies missed the measured ones by 13% in the median and were mostly too high, most of all in the magnets Fe and FeSn, at 1.7 and 2.6 times the measured."}, "notes": ["BoltzTraP2 interpolated the bands from 1740 irreducible k-points. The sums over the Fermi surface are at 300 K, without spin–orbit coupling. The plasma frequency is Drude's, unscreened. All electrons are taken to have one mean free path λ, which isn't calculated. Correlations that make electrons heavier are left out."], "structure": {"cell": {"a": 3.363, "c": 17.495}, "sites": [["Y", "1a", 0, 0, 0], ["Y", "2g", 0, 0, 0.2008], ["Y", "2g", 0, 0, 0.4012], ["Ni", "1d", 0.5, 0.5, 0.5], ["Ir", "2h", 0.5, 0.5, 0.1008], ["Ir", "2h", 0.5, 0.5, 0.303]], "relaxed_in": "r²SCAN", "starting_structure": "a calculated one from the Alexandria database"}, "values": {"plasma_frequency_eV": 4.61, "rms_fermi_velocity_1e5_m_per_s": 6.07, "resistivity_times_mean_free_path_1e-16_ohm_m2": 15.8, "lowest_plasma_frequency_eV": 4.07, "highest_plasma_frequency_eV": 5.53, "resistivity_times_mean_free_path_along_best_axis_1e-16_ohm_m2": 12.4, "resistivity_times_mean_free_path_along_worst_axis_1e-16_ohm_m2": 18.4}, "ground_state": {"method": "r²SCAN", "program": "dft", "energy_above_hull_meV_per_atom": 45, "magnetic_order": "none"}, "notes_on_the_results": {"notes": ["The plasma frequency is 4.07 eV in the ab plane and 5.53 along c, with a root mean square of 4.61. On their own k-mesh, these sums have 0.44 states per eV and atom at the Fermi level.", "The resistivity times λ is 18.4 × 10⁻¹⁶ Ω m² in the ab plane and 12.4 along c, with a harmonic mean of 15.8."]}, "run_times": {"this_property": ["r²SCAN single point with band energies (10 atoms, 256 k-points, bands at 56 k-points): 18 s on 4 vCPUs (AMD EPYC).", "r²SCAN single point with band energies, 9 runs (10 atoms, 256 k-points): from 9 s (bands at 126 k-points) to 28 s (bands at 870 k-points) on 16 vCPUs (AMD EPYC), summing to 2.5 min.", "BoltzTraP2, band interpolation and Boltzmann transport, 5 runs (10 atoms): from 13 s (10 bands, 275 irreducible k-points) to 43 s (14 bands, 1,740 irreducible k-points) on 4 vCPUs (AMD EPYC), summing to 1.8 min.", "Together these used 49 vCPU-minutes."]}}